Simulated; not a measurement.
{"formula": "CeIr5", "space_group": "P6/mmm", "property": "optical response and colour of a metal", "method": {"name": "r²SCAN", "program": "dft", "known_error": "In our tests on 21 metals, its reflectance near 633 nm missed the measured one by 4 percentage points in the median, but by 19 to 28 in copper, TiN and AuAl₂, and in an earlier test by 38 in VN."}, "notes": ["The spectrum is that of independent particles, without local fields or spin–orbit coupling. The free electrons' damping isn't calculated, but taken as 0.1 eV. The transitions between bands are smeared by 0.1 eV, and their lifetimes, which would smooth peaks and dips, are left out.", "A reflectance is a flat surface's at normal incidence, and the colour is that of its mirror reflection in daylight. They and ε are means over polarisations. The film is free-standing and has that mean ε, and the sunlight is AM1.5G. The sphere is far smaller than the wavelength, and a value for a range is a mean over photon energy.", "These are the figures of the magnetic order that is given, and can change much with that order. The plasma energy and colour can be far off if the moments are false. Correlation, which makes the electrons of a narrow f band heavier, is left out, so the real plasma energies are probably lower. r²SCAN misplaces the f levels of Ce, so the transitions from or to them are unreliable.", "The lowest plasmon is taken as the first energy at which ε₁ rises through zero with an ε₂ under 2, or under 5 if that zero is sharp. The strongest peak of energy loss can lie far higher. Over 8 eV ε₁ often grazes zero, so the plasmon can be many eV wide, and another zero could have counted. Its energy hasn't been tested against measurement.", "The remaining notes are on the crystal's structure and ground state.", "r²SCAN leaves the 4f electron of trivalent Ce at the Fermi level, which can make an insulator a metal. A partly filled 4f shell has several states in r²SCAN, and a calculation can end in one that is up to 0.1 eV per atom above the lowest."], "caution": "The crystal's structure or ground state is in some doubt; see the notes after the results.", "structure": {"cell": {"a": 5.264, "c": 4.335}, "sites": [["Ce", "1a", 0, 0, 0], ["Ir", "2c", "1/3", "2/3", 0], ["Ir", "3g", 0.5, 0, 0.5]], "relaxed_in": "r²SCAN", "starting_structure": "a measured one from the Crystallography Open Database"}, "values": {"unscreened_plasma_energy_of_free_electrons_eV": 4.62, "least_unscreened_plasma_energy_over_polarisations_eV": 4.13, "polarisation_of_plasmon_and_onset": "along c", "lowest_plasmon_eV": 10.52, "interband_onset_eV": null, "reflectance_percent": {"450 nm": 63, "550 nm": 66, "633 nm": 71, "650 nm": 72}, "permittivity_at_633_nm": {"ε1": -17, "ε2": 25}, "interband_ε2": {"0.5 eV": 148, "0.75 eV": 90, "1 eV": 87, "1.25 eV": 66, "1.5 eV": 44, "2 eV": 24, "3 eV": 15, "5 eV": 9.5}, "plasmonic_quality_−ε1/ε2_at_633_nm": 0.67, "colour_CIELAB": {"L*": 85, "a*": 1, "b*": 3, "C*": 4}, "sunlight_absorbed_by_an_opaque_piece_percent": 28, "daylight_through_a_10_nm_film_percent": 17, "width_of_hyperbolic_range_eV": 0.0, "absorption_of_a_small_sphere_in_water_um2_per_um3": {"400 to 700 nm": 12, "700 to 1350 nm": 2.2}, "mean_interband_ε2_from_800_to_2500_nm": 82}, "ground_state": {"method": "r²SCAN", "program": "dft", "energy_above_hull_meV_per_atom": 59, "magnetic_order": "ferromagnetic", "kind_of_order_is_decided_in_this_method": false}, "notes_on_the_results": {"notes": ["The free electrons' plasma energy is 4.62 eV (4.1 across c and 5.5 along c). The plasmon is given for light polarised along c, where the crystal conducts best. That polarisation's ε₁ first rises through zero at 8.10 eV, but with an ε₂ of 2.9 that is too damped to count as a plasmon. With such a loss a zero counts only if its width is under a fifth of its energy, and this one's width is 2.17 eV. The lowest zero that is sharp, or has little loss, is the plasmon at 10.52 eV.", "For light polarised along c, the ε₂ of the transitions between bands is already over 1 at 0.3 eV, the lowest energy that is looked at, so no onset is given. A clear window, in which it stays under 1 just above the plasmon, is looked for only where the plasmon lies under 5 eV.", "At 633 nm, depending on the polarisation, it reflects 68% across c and 77% along c, a contrast of 9 points.", "The absorption of a small sphere of it in water has no strong, clear peak between 0.5 and 5 eV, but rises to 56 μm² per μm³ by 5 eV. The sphere's plasmon needs ε₁ near −3.5 and a small ε₂.", "From 0.75 eV to 0.91 eV, ε₁ is negative for one polarisation and positive for another. But to count as hyperbolic it has to be larger in size than ε₂ in both, and no such range is 0.05 eV wide. Within that stretch it comes nearest at 0.84 eV, where ε is 6.9 + 90i across c and −61 + 106i along c.", "The remaining notes are on the crystal's structure and ground state.", "The magnetic order is undecided, since the lowest states are too close to rank with confidence. DFT often gives a metal weak moments that the real one lacks, so this one's may not be real."]}, "run_times": {"this_property": ["r²SCAN single point with independent-particle optics (6 atoms, 1,200 k-points, 69 empty bands, spin-polarised): 33 min on 4 vCPUs (AMD EPYC)."]}}